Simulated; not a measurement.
{"film": "amorphous Ga–Zn oxide (Ga:Zn = 1:5)", "defect": "an oxygen vacancy", "method": "Plane-wave PAW DFT in VASP 6.6.1, with the potentials In_d, Ga_d_GW, Zn, O and H, at 450 eV, in a periodic amorphous cell of about 72 metal atoms, made self-consistent at the one k-point (¼, ¼, ¼). Each run begins with a rough one in PBEsol, which in a charged cell gives a BRMIX warning, as it starts from neutral atoms. Every run is a single point at a structure that r²SCAN relaxed in our DFT code, in a cell that a learned potential had quenched. A defect's structure is a minimum from a search about one site. It needn't be the lowest there, nor its charge the stable one. The cell has one defect for about 100 O, and a uniform background cancels any charge. Its O are matched to the perfect film's by the least movement, which also names any vacant site, and a distance from the defect is from the nearest of that site and its H. r²SCAN and LAK are meta-GGAs, and HSE06 is a screened hybrid. A hyperfine coupling, as ESR or ENDOR sees it, is between the cell's one unpaired electron and a nucleus, with the atoms at rest, scalar relativity and no spin–orbit coupling. It has an isotropic (Fermi contact) part and a dipolar one, and its principal values include both. The core's polarisation is included for O, and left out for the metals. The nuclear g-factors are 5.586 for ¹H, −0.758 for ¹⁷O, 1.231 for ¹¹⁵In, 1.344 for ⁶⁹Ga and 0.350 for ⁶⁷Zn, from PySCF's table. An atom's spin is that within its own sphere, so the atoms' spins add up to less than one, and H's small sphere holds only about 37% of a neutral H atom's. The spread is the share of the atoms over which the spin lies, by the participation ratio of their spins' sizes. The pattern's standard deviation is that in field of all the ESR lines together, resolved splittings included, from the couplings of all the cell's In, Ga and H, taken as those isotopes, over all directions, at a g of 2 and in a much greater field. It isn't one line's width, and where one nucleus gives most of it, ESR may see separate lines. In, Ga and Zn count as bonded to O within 2.65, 2.35 and 2.5 Å, and to H within 2.45, 2.2 and 2.25, and H to O within 1.3.", "film's_making": "The film is modelled by 7 cubic, periodic and stoichiometric cells of 150 atoms, with no surface and no hydrogen of their own. A learned potential cooled each from a melt, at 30 K/ps from 1,900 to 700 K, at no pressure. Most compositions were cooled more slowly, but those like this one then tend to crystallise. 1 more of this film's cells was dropped for beginning to crystallise. r²SCAN relaxed the cells to zero pressure, though a cube keeps a shear stress of about 1 GPa, and aged them: it put a vacancy (neutral, and +2) or a proton at each O, or a hydride beside each metal atom, relaxed, undid that and relaxed again, and kept any form that was over 0.04 eV lower with no O–O or metal–metal bond. A wider search can still find lower ones. A sputtered or ALD film isn't made so, and its structure may differ.", "known_errors": "Such a form is almost never the stable one, and many sites have none. Of about 2,100, 99% lay over the mean of the two neighbouring charges in HSE06, and a neutral H atom by 1.7 to 3.2 eV. In eight small radicals in r²SCAN, each element's largest principal values were on average within 3% of those of PySCF with all electrons. In another, whose spin lies in a p orbital of O, r²SCAN's isotropic part there was 50% too large, and HSE06's 4%. At a Zn with spin in its d shell, the core's term that is left out can exceed the isotropic coupling. In six defects' cells in r²SCAN, four k-points moved the largest isotropic coupling by at most 3%, though in three the gap closed, so a larger cell, which wasn't tried, might not hold the electron so. LAK's and HSE06's values are at r²SCAN's structure, and would differ at their own. No second code has repeated a film.", "lab_check": "Against the largest principal values at ten nuclei, of interstitial Zn in ZnSe, H in CaF₂, muonium in MgO and the radicals ZnH, GaO and InO, HSE06's median miss was 5%, with eight within 30%, which passes our bars of 15% and three quarters. r²SCAN's was 5%, and LAK's 6%. But the only Ga and In among them, in GaO and InO, were 46 and 68% too small in HSE06, 30 and 44% in r²SCAN, and 10 and 12% in LAK. We found no measured coupling of a vacancy, or in a film.", "series": "Hyperfine couplings: oxygen vacancies in amorphous Ga–Zn oxide (Ga:Zn = 1:5)", "cell": {"name": "cell 5, site 81", "atoms_with_no_defect": "Ga12 Zn60 O78", "side_Å": 12.34, "film's_density_g/cm³": 5.27}, "charge": "+1", "metals_about_the_vacant_site_in_the_perfect_film": "GaZn2", "atoms_within_4_Å_of_the_defect_or_described_below,_by_their_numbers_in_this_cell,_xyz_in_Å": "the vacant site: 0.00 0.00 0.00; Ga 3: 0.59 1.36 0.77; Zn 48: -0.84 -0.33 -1.62; Zn 30: 1.14 -1.63 0.36; O 100: -2.35 -1.03 -0.65; O 103: 1.95 -0.77 1.85; O 143: -0.33 2.81 0.08; O 148: -0.31 -2.95 0.41; O 144: 2.41 1.74 0.58; O 87: 0.31 1.54 2.59; O 131: 0.00 -1.85 -2.42; Ga 10: -2.01 -2.32 0.66; O 138: -0.84 1.18 -2.84; Zn 59: -2.99 0.19 1.21; O 133: -2.22 -1.30 2.14; O 140: 2.40 -2.30 -0.87; Zn 29: -0.98 2.86 -1.85; O 145: -2.47 1.84 2.01; Zn 66: 3.53 0.17 1.10; Zn 34: 1.60 0.41 3.49; Zn 35: 1.93 -1.89 -2.82; Zn 45: -0.16 -3.57 -1.60; O 99: 2.28 1.56 -2.83; Zn 39: 0.53 4.54 0.46", "electrons": "one more than O²⁻, OH⁻, H⁻ and H₂ need", "spin's_spread": {"r²SCAN": 0.061, "LAK": 0.061, "HSE06": 0.051}, "atom_with_the_most_spin_in_its_sphere": {"r²SCAN": "Ga 3", "LAK": "Ga 3", "HSE06": "Ga 3"}, "nuclei,_which_are_any_H_and_the_atoms_with_the_most_spin_or_contact_density": [{"nucleus": "⁶⁹Ga of atom 3", "neighbours": "O at 1.85, 1.86 and 1.87 Å; nearest metal Zn at 3.05 Å", "from_the_defect_Å": 1.67, "in_the_perfect_film": "O at 1.79, 1.85, 1.86 and 1.88 Å; nearest metal Zn at 3.00 Å", "moved_from_there_Å": 0.15, "spin_in_s,_p_and_d": {"r²SCAN": "0.072 0.093 0.007", "LAK": "0.073 0.091 0.006", "HSE06": "0.076 0.097 0.009"}, "isotropic_coupling_MHz": {"r²SCAN": 1369, "LAK": 1407, "HSE06": 1418}, "principal_values_MHz": {"r²SCAN": [1307, 1308, 1491], "LAK": [1341, 1343, 1537], "HSE06": [1353, 1354, 1547]}}, {"nucleus": "¹⁷O of atom 103", "neighbours_(and_how_many_O_each_metal_has)": "Zn at 1.91 Å (3 O), Zn at 1.98 Å (4 O), Zn at 1.99 Å (4 O), Zn at 2.05 Å (4 O)", "from_the_defect_Å": 2.8, "in_the_perfect_film": "Zn at 1.94 Å (4 O), Zn at 1.95 Å (4 O), Zn at 1.97 Å (4 O), Zn at 2.01 Å (4 O)", "moved_from_there_Å": 0.14, "spin_in_s,_p_and_d": {"r²SCAN": "0.004 0.057 0.000", "LAK": "0.004 0.059 0.000", "HSE06": "0.004 0.053 0.000"}, "isotropic_coupling_MHz": {"r²SCAN": -31.2, "LAK": -34.4, "HSE06": -31.7}, "principal_values_MHz": {"r²SCAN": [-19.8, -19.9, -53.9], "LAK": [-23.4, -23.6, -56.2], "HSE06": [-20.8, -21.0, -53.2]}}, {"nucleus": "¹⁷O of atom 143", "neighbours_(and_how_many_O_each_metal_has)": "Ga at 1.85 Å (3 O), Zn at 1.97 Å (4 O), Zn at 2.03 Å (4 O), Zn at 2.04 Å (4 O)", "from_the_defect_Å": 2.83, "in_the_perfect_film": "Ga at 1.85 Å (4 O), Zn at 1.94 Å (4 O), Zn at 2.00 Å (4 O), Zn at 2.04 Å (4 O)", "moved_from_there_Å": 0.13, "spin_in_s,_p_and_d": {"r²SCAN": "0.004 0.048 0.000", "LAK": "0.005 0.051 0.000", "HSE06": "0.005 0.046 0.000"}, "isotropic_coupling_MHz": {"r²SCAN": -39.2, "LAK": -41.3, "HSE06": -40.0}, "principal_values_MHz": {"r²SCAN": [-29.3, -29.5, -58.8], "LAK": [-31.5, -31.7, -60.6], "HSE06": [-30.3, -30.6, -59.1]}}, {"nucleus": "⁶⁷Zn of atom 48", "neighbours": "O at 1.91, 1.92 and 1.95 Å; nearest metal Zn at 2.89 Å", "from_the_defect_Å": 1.85, "in_the_perfect_film": "O at 1.92, 1.95, 1.98 and 2.01 Å; nearest metal Zn at 2.86 Å", "moved_from_there_Å": 0.05, "spin_in_s,_p_and_d": {"r²SCAN": "0.008 0.021 0.013", "LAK": "0.005 0.020 0.015", "HSE06": "0.009 0.022 0.011"}, "isotropic_coupling_MHz": {"r²SCAN": 32.6, "LAK": 22.4, "HSE06": 36.4}, "principal_values_MHz": {"r²SCAN": [26.2, 27.9, 43.6], "LAK": [15.6, 17.4, 34.3], "HSE06": [30.2, 31.7, 47.4]}}, {"nucleus": "⁶⁷Zn of atom 30", "neighbours": "O at 1.88, 1.91 and 1.96 Å; nearest metal Zn at 2.99 Å", "from_the_defect_Å": 2.03, "in_the_perfect_film": "O at 1.91, 1.93, 1.97 and 2.04 Å; nearest metal Zn at 3.02 Å", "moved_from_there_Å": 0.1, "spin_in_s,_p_and_d": {"r²SCAN": "0.002 0.014 0.015", "LAK": "0.001 0.014 0.016", "HSE06": "0.004 0.016 0.012"}, "isotropic_coupling_MHz": {"r²SCAN": 8.9, "LAK": 1.6, "HSE06": 14.5}, "principal_values_MHz": {"r²SCAN": [3.1, 5.9, 17.8], "LAK": [-1.8, -4.6, 11.1], "HSE06": [8.9, 11.2, 23.4]}}, {"nucleus": "⁶⁷Zn of atom 39", "neighbours": "O at 1.92, 1.97, 2.01 and 2.06 Å; nearest metal Zn at 2.76 Å", "from_the_defect_Å": 4.6, "in_the_perfect_film": "O at 1.93, 1.94, 2.00 and 2.06 Å; nearest metal Zn at 2.74 Å", "moved_from_there_Å": 0.1, "spin_in_s,_p_and_d": {"r²SCAN": "0.002 0.003 0.003", "LAK": "0.002 0.003 0.003", "HSE06": "0.002 0.002 0.002"}, "isotropic_coupling_MHz": {"r²SCAN": 7.7, "LAK": 7.4, "HSE06": 7.2}, "principal_values_MHz": {"r²SCAN": [6.6, 7.1, 9.4], "LAK": [6.3, 6.7, 9.1], "HSE06": [6.4, 6.7, 8.6]}}], "ESR_pattern's_standard_deviation_mT": {"whole": {"r²SCAN": 54.8, "LAK": 56.3, "HSE06": 56.8}, "without_the_nucleus_that_adds_most": {"r²SCAN": 0.4, "LAK": 0.5, "HSE06": 0.3}}, "run_times": ["r²SCAN single point with spin, and hyperfine couplings, in VASP (149 atoms): 1,011 s on 16 vCPUs (AMD EPYC).", "LAK single point with spin, and hyperfine couplings, in VASP (149 atoms): 1,188 s on 16 vCPUs (AMD EPYC).", "HSE06 single point with spin, and hyperfine couplings, in VASP (149 atoms): 2,969 s on 32 vCPUs (Intel Xeon)."]}